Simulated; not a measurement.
{"formula": "Mg3MnNi8", "space_group": "R3m", "property": "magnetocrystalline anisotropy and orbital moments", "method": {"name": "r²SCAN with spin–orbit coupling, in the projected form, by second variation, summed by tetrahedra", "program": "dft", "known_error": "On 20 ferromagnetic metals in our tests, given their measured structures and orders, it had the measured easy direction for 16 and the anisotropy constant within a factor of two for 10, but another order can reverse its sign. r²SCAN has no unique form for spins that can tilt. On 60 random magnets with small cells, in the DFT code but with smearing, older PAW data and coarser k-meshes, the spin–orbit part in its multicollinear form, which we trust less, differed from the projected form's by a median of 21%, and had the other sign for 6. In the projected form, second variation came within 10% of self-consistent runs for 56 of the 58 of those that had both."}, "notes": ["The anisotropy is for 0 K, and includes the dipolar energy. We haven't tested the orbital moments against measurements.", "An element's sites are numbered as they come in the structure.", "The remaining notes are on the crystal's structure and ground state.", "r²SCAN can give a metal moments that are too large, or that the real one lacks, and can choose the wrong order."], "caution": "Some of these results are doubtful; see the notes after them.", "values": {"anisotropy_constant_MJ_per_m3": -0.024, "anisotropy_energy_meV_per_magnetic_atom": -0.0045, "easy_plane_at_right_angles_to": "c", "direction_is_clear_of_the_k_point_error": false, "spin_magnetisation_T": 0.58, "orbital_moments_μB": {"spins along c": {"Mn": 0.013, "Ni1": 0.041, "Ni2": 0.028, "Ni3": 0.041, "Ni4": 0.036}, "spins along a": {"Mn": 0.013, "Ni1": 0.041, "Ni2": 0.036, "Ni3": 0.039, "Ni4": 0.035}}}, "structure": {"cell": {"a": 4.749, "c": 23.268}, "sites": [["Mg", "3a", 0, 0, 0], ["Mg", "3a", 0, 0, 0.126], ["Mg", "3a", 0, 0, 0.5025], ["Mn", "3a", 0, 0, 0.6266], ["Ni", "3a", 0, 0, 0.3136], ["Ni", "3a", 0, 0, 0.8136], ["Ni", "9b", 0.1662, 0.8338, 0.8978], ["Ni", "9b", 0.1674, 0.8326, 0.3961]], "relaxed_in": "r²SCAN", "starting_structure": "a calculated one from the Alexandria database"}, "ground_state": {"method": "r²SCAN", "program": "dft", "energy_above_hull_meV_per_atom": 24, "magnetic_order": "ferromagnetic", "kind_of_order_is_decided_in_this_method": false}, "notes_on_the_results": {"notes": ["Spin–orbit coupling is added to the collinear state by second variation. In r²SCAN the spin moments within atomic spheres are Mg1 −0.04, Mn 4.04, Ni1 0.57, Ni2 0.42, Ni3 0.53, Ni4 0.47 μB. The magnetic atoms are taken to be those of Mn, Ni1 and Ni3.", "The spins come out lying in the plane at right angles to c. Along c they cost 0.0045 meV per magnetic atom more, so K = −0.0236 MJ/m³, to within about 0.0139 from the k-points and how they are summed. K is too near its error, so which direction is easier isn't settled.", "In meV per magnetic atom, the energy along a less that along c is made of +0.0024 from spin–orbit coupling in second variation with smearing, +0.0007 from removing the smearing and −0.0076 from the dipolar fields between the atoms (without a sample's shape). Half the change in each element's spin–orbit energy is Mg +0.0000, Mn +0.0000, Ni +0.0020. That splits what two elements cause together equally between them, and would add up to the first part if second order were exact.", "Orbital moments are means over a site's atoms, projected on orthogonalised (Löwdin) atomic orbitals, in second variation, and positive where parallel to the atom's spin.", "The anisotropy field 2|K|/M would be 0.101 T, but no field, magnetic hardness or energy product is given as a value, since K's sign isn't settled.", "The dipolar part is summed over the spin density of the run without spin–orbit coupling. It leaves out each atom's field on itself, taking an atom to be all the points that lie nearest to it.", "In its projected form, r²SCAN sees the spin density only along the direction that is being tested, so a tilt of the spins away from that direction has no exchange field.", "The finest k-mesh has 6,912 points. The directions' energies are summed on it by tetrahedra, which have no smearing but converge more slowly with the k-mesh. The density, the spin and orbital moments and the elements' shares have a Gaussian smearing of 0.1 eV. The PAW data and the cutoff, of 528 eV, are the defaults of the DFT code.", "The remaining notes are on the crystal's structure and ground state.", "The magnetic order is undecided, since the lowest states are too close to rank with confidence."]}, "run_times": {"this_property": ["r²SCAN single point (12 atoms, 256 k-points, spin-polarised): 66 s on 4 vCPUs (Intel Xeon).", "NumPy and SciPy, dipolar sum over the spin density: 9 s on 4 vCPUs (Intel Xeon).", "r²SCAN single point with force-theorem magnetic anisotropy, continued from the converged state, 2 runs (12 atoms, 256 k-points, spin-polarised): 13 min (2,048-point k-mesh for the non-self-consistent bands) and 23 min (6,912-point k-mesh for the non-self-consistent bands) on 4 vCPUs (Intel Xeon).", "Together these used 2.5 vCPU-hours."]}}